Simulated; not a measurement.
{"formula": "LiCo2TeO6", "space_group": "P1", "property": "relaxed structure and formation energy", "method": {"name": "r²SCAN+U (U = 2.3 eV on Co)", "program": "dft", "known_error": "On oxides and halides with a U in our tests, it missed measured formation enthalpies by 0.03 eV per atom and volumes by 1% on average. Its competing phases and elements may have used any of our builds. Put on one zero, their energies agreed within 0.13 meV per atom in nine of ten, but about one magnetic run in fifty ended in another state."}, "notes": ["A learned potential took the relaxation's first steps, and DFT finished it. No distortion of lower symmetry was looked for, except any that an order of spins or orbitals brings, so the crystal may be unstable against one.", "The values with spin–orbit coupling rest on a further run, with no atom moved and the spins started along c. All the others leave it out.", "The hull is built from a list of measured and predicted phases of these elements, in the same method. Most of those were relaxed by a learned potential and then loosely by DFT, which in a few left the potential's cell as it was.", "The energies of the metals with a U, and of O₂, F₂ and Cl₂, each have a shift that is fitted to measured formation enthalpies.", "A label such as Co1 counts that element's sites, in the structure's order.", "The formation energy is relative to bcc Li, Co's fitted energy, trigonal Te and O₂'s fitted energy.", "In our tests on oxides, the gap in r²SCAN with a U missed measured ones by 0.5 eV on average, and was about as often too wide as too narrow.", "r²SCAN+U can choose the wrong magnetic order, or give one to a crystal that really has none.", "With a U, an order of the d orbitals can distort a crystal far more than it really does."], "caution": "Some of these results are doubtful; see the notes after them.", "structure": {"cell": {"a": 5.096, "b": 5.136, "c": 5.43, "alpha": 91.66, "beta": 116.43, "gamma": 119.27}, "sites": [["Li", "1a", 0, 0, 0], ["Co", "1a", 0.4428, 0.2089, 0.6623], ["Co", "1a", 0.4579, 0.7203, 0.1769], ["Te", "1a", 0.0512, 0.514, 0.5759], ["O", "1a", 0.2399, 0.8998, 0.8504], ["O", "1a", 0.2499, 0.7753, 0.3734], ["O", "1a", 0.5202, 0.6044, 0.856], ["O", "1a", 0.5919, 0.438, 0.3661], ["O", "1a", 0.9395, 0.3193, 0.8455], ["O", "1a", 0.9416, 0.1301, 0.3687]], "relaxed_in": "r²SCAN+U (U = 2.3 eV on Co)", "before_relaxation": {"source": "a calculated one from the Alexandria database", "space_group": "R3", "cell": {"a": 5.122, "c": 13.673}, "sites": [["Li", "3a", 0, 0, 0], ["Co", "3a", 0, 0, 0.215], ["Co", "3a", 0, 0, 0.7047], ["Te", "3a", 0, 0, 0.5088], ["O", "9b", 0.0096, 0.3411, 0.7778], ["O", "9b", 0.0513, 0.6681, 0.2767]]}}, "values": {"formation_energy_eV_per_atom": -1.378, "energy_above_hull_meV_per_atom": 87, "band_gap_eV": 0.98, "gap_is_direct": false, "least_direct_gap_eV": 1.18, "density_g_per_cm3": 5.49, "volume_Å3_per_atom": 10.54, "magnetic_order": "ferrimagnetic", "kind_of_order_is_decided_in_this_method": false, "net_moment_μB_per_formula_unit": 1.0, "formation_energy_with_spin_orbit_eV_per_atom": -1.371, "band_gap_with_spin_orbit_eV": 0.98, "dimensions_of_bonding": 3, "is_polar": true, "nearest_neighbours_Å": {"Co–O": 1.9, "Te–O": 1.91, "Li–O": 1.96}, "neighbours": {"Li": "6 O (3 at 1.96 to 2.02 and 3 at 2.28 to 2.52 Å) [LiO₆ octahedron, uneven bonds, angles 74 to 109°]", "Co1": "6 O at 2.01 to 2.21 Å [CoO₆ octahedron, angles 80 to 103°]", "Co2": "6 O at 1.90 to 2.17 Å [CoO₆ octahedron, uneven bonds, angles 74 to 104°]", "Te": "6 O at 1.91 to 1.97 Å [TeO₆ octahedron, angles 81 to 98°]", "O1, O3 and O5": "1 Te at 1.93 to 1.97 Å, 1 Li at 1.96 to 2.02 Å and 2 Co at 2.01 to 2.17 Å", "O2": "2 Co at 1.90 and 2.16 Å, 1 Te at 1.94 Å and 1 Li at 2.52 Å", "O4 and O6": "1 Te at 1.91 to 1.92 Å, 2 Co at 2.01 to 2.21 Å and 1 Li at 2.28 to 2.42 Å"}, "shortest_distances_of_other_pairs_Å": {"Li–Co": 3.03, "Co–Co": 3.64}, "lowest_mixture_of_other_formulas": [{"formula": "Co3O4", "space_group": "Fd-3m", "share_of_atoms": 0.35, "formation_energy_eV_per_atom": -1.309, "structure_is_from": "the Materials Project"}, {"formula": "Li2TeO4", "space_group": "P4_122", "share_of_atoms": 0.35, "formation_energy_eV_per_atom": -1.764, "structure_is_from": "the Materials Project"}, {"formula": "CoTeO4", "space_group": "P2_1/c", "share_of_atoms": 0.3, "formation_energy_eV_per_atom": -1.258, "structure_is_from": "the Materials Project"}], "energy_above_that_mixture_meV_per_atom": 75}, "notes_on_the_results": {"notes": ["The crystal's relaxation began in space group R3 with 10 atoms in the primitive cell, and didn't keep that symmetry.", "Through its 6 O, Li shares a face with 1 Co, edges with 3 Co, and corners with 3 Co and 6 Te. Through its 6 O, Co1 shares a face with 1 Li, edges with 3 Te, and corners with 3 Li and 6 Co (Co–O–Co 127 to 135°). Through its 6 O, Co2 shares a face with 1 Te, edges with 3 Li, and corners with 6 Co (Co–O–Co 127 to 135°) and 3 Te. Through its 6 O, Te shares a face with 1 Co, edges with 3 Co, and corners with 6 Li and 3 Co.", "The crystal lies 87 meV per atom above another structure of this formula, one from our own calculations in space group P31c. That structure has a formation energy of −1.464 eV per atom and 10.0 Å³ per atom, and is listed with 20 atoms in its primitive cell. On its own mesh of k-points, that structure's gap is 2.7 eV in r²SCAN+U (a full calculation may find another magnetic order, and a gap that differs by about 1 eV).", "Occupations of the d shells' natural orbitals, out of 1 for each spin, with U = 2.3 eV on Co: Co1, majority 1.00, 0.99 × 2, 0.98, 0.97 and minority 0.99 × 2, 0.14, 0.13, 0.04; Co2, majority 1.00 × 3, 0.99 × 2 and minority 1.00, 0.42, 0.22, 0.16, 0.12.", "The electrons with a U may settle in several states, and this is the lowest that a search found in this cell. The orbitals with a U have less symmetry than the starting structure, and the atoms were free to follow.", "The band gap runs from the top of the valence bands at the zone-boundary point k = (0, 0.5, −0.5) in the majority spin to the bottom of the conduction bands at the zone-boundary point k = (−0.5, 0.5, 0.5) in the other. The least direct gap within one spin lies at the zone-boundary point k = (−0.5, 0.5, 0.5). Here k is in the reciprocal axes of the conventional cell."]}, "run_times": {"relaxation_and_ground_state": ["The learned potential PET-OMat, first guess at the structure, which DFT may not use (10 atoms): 8 s on 4 vCPUs (AMD EPYC).", "r²SCAN+U single point, 7 runs (10 atoms, 98 k-points, spin-polarised): 39 s to 10 min each on 4 vCPUs (Intel Xeon), summing to 31 min.", "r²SCAN+U search for the lowest filling of the orbitals, 3 runs (10 atoms, 3×3×3 k-mesh, spin-polarised, light settings): 50 s to 3.1 min each on 4 vCPUs (Intel Xeon), summing to 6.3 min.", "r²SCAN+U single point, 7 runs (10 atoms): from 24 s (48 k-points, spin-polarised, light settings) to 1.9 min (100 k-points, spin-polarised) on 4 vCPUs (Intel Xeon), summing to 5.6 min.", "r²SCAN+U single point, 23 runs (spin-polarised): from 10 s (10 atoms, 210 k-points, light settings) to 67 s (10 atoms, 384 k-points) on 16 vCPUs, summing to 13 min.", "r²SCAN+U relaxation, 7 runs (10 atoms): from 37 s (210 k-points, 11 steps) to 3.5 min (210 k-points, spin-polarised, 16 steps) on 16 vCPUs (Intel Xeon), summing to 12 min.", "r²SCAN+U single point with band energies, 4 runs (10 atoms, spin-polarised): from 13 s (392 k-points, bands at 54 k-points) to 46 s (392 k-points, bands at 15 k-points) on 16 vCPUs, summing to 1.9 min.", "r²SCAN+U+SOC single point with band energies (10 atoms, 5×5×5 k-mesh, bands at 20 k-points): 22 s on 16 vCPUs (AMD EPYC).", "Together these used 10 vCPU-hours."]}}